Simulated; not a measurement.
{"material": "amorphous Sm₀.₉Ga₀.₁O₁.₅ on GaN", "family": "amorphous insulators on GaN and silicon carbide", "design": {"channel": "GaN", "host": "Sm", "guest": "Ga", "share": 0.1, "nitrogen": 0}, "what": "one cell of amorphous Sm₀.₉Ga₀.₁O₁.₅", "formula": "Ga4Sm36O60", "method": "Quenched from the melt with the learned potential PET-MAD, which also gave the vibrations, and relaxed with its cell in r²SCAN (our DFT code). The gap with vibrations is from one snapshot, so its difference from the gap at rest is noisy. A gap is at Γ. It passes over one filled level for every 20 anions, and up to as many empty ones that are spread over fewer than ten atoms. The optical permittivity is from r²SCAN in VASP.", "check_against_measurements": {"summary": "Barriers for holes were compared with 18 photoemission values from three groups, mostly of simple oxides on GaN. A change of insulator within one group's values was 0.63 eV off, against 1.03 eV for predicting no change, but among the metal oxides alone it was hardly better than predicting no change. Barriers for electrons failed the same check (1.6 eV off, no better than no change), and oxynitrides, the interface's own dipole and the other properties are unchecked.", "properties": {"barrier for holes": {"bar": "missed, with an error in a change of 0.63 eV, where 0.5 was allowed and predicting no change gives 1.03", "least_change_taken_as_resolved": "0.65 eV"}}, "failed": {"barrier for electrons": "an error in a change of 1.63 eV, against a bar of 0.50 and 1.60 for predicting no change"}}, "known_limit": "Against 12 measured cases on GaN and SiC, ten of this method's conduction edges were within about 0.8 eV, as often high as low. MgO's was about 3 eV too low, and that of an oxide of Al and Ti 1.5 eV too high. So a change in the barrier for electrons between insulators was no better than predicting none. Where our DFT code holds a lanthanide's 4f shell in the core, it uses pslibrary's PAW files with an added f projector. That projector was set by agreement with VASP, so a repeat in VASP isn't wholly independent.", "caveats": ["The learned potential treated Sm as Y. DFT has Sm with its 4f shell in the core, so the edges leave out any 4f levels.", "By our own rule, a cell is partly crystallised if its cations' strongest Bragg peak is over half a perfect crystal's. Glassy ones have 0.15 to 0.4 of it, and some lie between.", "The hybrid's gaps of these glasses can miss those of real films by about 2 eV either way. Silica's is 9.9 eV against a measured 8.9 (Afanas'ev and Stesmans, 2000), and MgO's barriers on GaN are 2.3 eV for holes and 0.1 for electrons, against a measured 1.2 and 2.8 (Supardan and colleagues, 2019)."], "quench_ps": 13.8, "partly_crystallised": false, "density_g_cm3": 6.937, "optical_permittivity_zz": 3.952, "gap_ev": {"r2scan": 3.846, "hse06": 4.819, "dielectric_dependent_pbe0": 5.578, "dielectric_dependent_pbe0_with_vibrations": 5.315}, "cations": {"Ga": {"anions_around": 4.25, "median_bond_angstrom": 1.87}, "Sm": {"anions_around": 6.056, "median_bond_angstrom": 2.35}}, "largest_force_left_ev_angstrom": 0.029, "structure_from_learned_potential": {"lattice_angstrom": [[11.383, 0.0, 0.0], [0.0, 11.383, 0.0], [0.0, 0.0, 11.383]], "sites_fractional": [["Ga", 0.9519, 0.8558, 0.1392], ["O", 0.7726, 0.4119, 0.8318], ["O", 0.0762, 0.5147, 0.1358], ["Sm", 0.9065, 0.7781, 0.7434], ["Sm", 0.0951, 0.4092, 0.7344], ["Sm", 0.3795, 0.4713, 0.7384], ["Sm", 0.1824, 0.3845, 0.0545], ["Sm", 0.2465, 0.4266, 0.4681], ["O", 0.8409, 0.5936, 0.1258], ["O", 0.2815, 0.5066, 0.9007], ["O", 0.7443, 0.0692, 0.1609], ["Sm", 0.7676, 0.7126, 0.4663], ["O", 0.0672, 0.7455, 0.1141], ["Sm", 0.2406, 0.6918, 0.9455], ["O", 0.5082, 0.2611, 0.0809], ["Sm", 0.7493, 0.4465, 0.2271], ["Sm", 0.1586, 0.1326, 0.3065], ["O", 0.8876, 0.8084, 0.2908], ["Sm", 0.8985, 0.1776, 0.214], ["Sm", 0.1501, 0.0846, 0.0103], ["O", 0.8233, 0.3174, 0.1067], ["O", 0.2339, 0.8129, 0.6106], ["Sm", 0.6346, 0.9848, 0.6132], ["O", 0.0687, 0.4826, 0.4382], ["Sm", 0.8823, 0.2923, 0.9335], ["Sm", 0.0941, 0.6619, 0.5515], ["O", 0.3168, 0.9921, 0.9292], ["O", 0.5308, 0.9664, 0.1968], ["Sm", 0.6587, 0.29, 0.7304], ["Sm", 0.7355, 0.9875, 0.9327], ["Ga", 0.8065, 0.5337, 0.73], ["O", 0.8257, 0.6472, 0.8653], ["Sm", 0.582, 0.4966, 0.4993], ["O", 0.53, 0.3176, 0.5704], ["Sm", 0.5711, 0.7132, 0.7663], ["Sm", 0.4279, 0.1636, 0.9143], ["O", 0.9768, 0.288, 0.6577], ["Sm", 0.9037, 0.3936, 0.4998], ["O", 0.5637, 0.0493, 0.9907], ["O", 0.256, 0.059, 0.6472], ["Sm", 0.9761, 0.5978, 0.9864], ["O", 0.3321, 0.7463, 0.1121], ["O", 0.9646, 0.5425, 0.6665], ["O", 0.8135, 0.8536, 0.0581], ["O", 0.0893, 0.2277, 0.1482], ["Sm", 0.9972, 0.6117, 0.2733], ["Sm", 0.4186, 0.0045, 0.3379], ["O", 0.4858, 0.5896, 0.6381], ["O", 0.3796, 0.8069, 0.3495], ["O", 0.5586, 0.5759, 0.8936], ["O", 0.7408, 0.4328, 0.6016], ["O", 0.7938, 0.9365, 0.7499], ["Sm", 0.6914, 0.6622, 0.0187], ["O", 0.0129, 0.9796, 0.6157], ["O", 0.4871, 0.3318, 0.8266], ["Sm", 0.4637, 0.8756, 0.0283], ["Sm", 0.7027, 0.8864, 0.2331], ["O", 0.035, 0.9908, 0.1614], ["O", 0.4883, 0.0839, 0.7379], ["O", 0.835, 0.5491, 0.3818], ["O", 0.3838, 0.7669, 0.8543], ["O", 0.9931, 0.1222, 0.8973], ["O", 0.7368, 0.673, 0.6552], ["O", 0.5101, 0.0718, 0.4953], ["O", 0.7599, 0.1674, 0.8459], ["O", 0.3469, 0.4493, 0.1424], ["Sm", 0.4815, 0.4404, 0.0003], ["O", 0.2554, 0.2336, 0.9571], ["Sm", 0.3561, 0.9262, 0.7467], ["Ga", 0.5853, 0.1222, 0.1401], ["O", 0.2783, 0.0251, 0.1986], ["Sm", 0.938, 0.9409, 0.4366], ["O", 0.068, 0.72, 0.854], ["Sm", 0.3871, 0.7159, 0.522], ["O", 0.9362, 0.7708, 0.5495], ["O", 0.3003, 0.2486, 0.3898], ["O", 0.9801, 0.1145, 0.3761], ["Sm", 0.3869, 0.1873, 0.5976], ["O", 0.6029, 0.3881, 0.3451], ["O", 0.8187, 0.2933, 0.3549], ["Sm", 0.6505, 0.2184, 0.4351], ["O", 0.2662, 0.3383, 0.6472], ["O", 0.1286, 0.714, 0.3713], ["O", 0.5906, 0.5208, 0.1368], ["O", 0.033, 0.419, 0.9128], ["Sm", 0.208, 0.8351, 0.2446], ["O", 0.7368, 0.9147, 0.444], ["O", 0.2466, 0.5638, 0.6106], ["Ga", 0.1657, 0.9556, 0.5679], ["O", 0.5881, 0.6702, 0.4052], ["O", 0.7401, 0.1517, 0.5992], ["Sm", 0.4636, 0.6464, 0.2429], ["O", 0.6189, 0.8294, 0.9133], ["O", 0.5894, 0.7581, 0.1487], ["O", 0.5343, 0.1677, 0.2904], ["Sm", 0.9118, 0.1108, 0.7142], ["O", 0.1797, 0.9667, 0.4076], ["O", 0.4974, 0.8412, 0.6332], ["Sm", 0.44, 0.3351, 0.264], ["O", 0.395, 0.5198, 0.3941]]}, "structure_after_r2scan": {"lattice_angstrom": [[11.664, -0.101, 0.056], [-0.101, 11.84, 0.132], [0.056, 0.132, 11.532]], "sites_fractional": [["Ga", 0.948, 0.8696, 0.1567], ["O", 0.7873, 0.423, 0.8185], ["O", 0.111, 0.5529, 0.0906], ["Sm", 0.9421, 0.8126, 0.7524], ["Sm", 0.0964, 0.4046, 0.7246], ["Sm", 0.3813, 0.4535, 0.7333], ["Sm", 0.1905, 0.3828, 0.0577], ["Sm", 0.2524, 0.427, 0.4633], ["O", 0.8561, 0.5939, 0.1145], ["O", 0.3048, 0.4971, 0.9091], ["O", 0.7422, 0.0704, 0.1502], ["Sm", 0.7792, 0.7088, 0.4556], ["O", 0.0669, 0.773, 0.1401], ["Sm", 0.2438, 0.6732, 0.9643], ["O", 0.5092, 0.2541, 0.0831], ["Sm", 0.7526, 0.4558, 0.2292], ["Sm", 0.1521, 0.1285, 0.328], ["O", 0.8826, 0.823, 0.3041], ["Sm", 0.896, 0.1806, 0.2138], ["Sm", 0.1413, 0.0863, 0.0178], ["O", 0.838, 0.3325, 0.1058], ["O", 0.2062, 0.7982, 0.6178], ["Sm", 0.6293, 0.985, 0.6185], ["O", 0.0761, 0.4692, 0.4217], ["Sm", 0.8833, 0.2926, 0.9304], ["Sm", 0.0797, 0.6478, 0.5434], ["O", 0.3023, 0.9929, 0.933], ["O", 0.5258, 0.9706, 0.1981], ["Sm", 0.6626, 0.2973, 0.7291], ["Sm", 0.7387, 0.9911, 0.9409], ["Ga", 0.8106, 0.5498, 0.7234], ["O", 0.8292, 0.666, 0.8362], ["Sm", 0.5815, 0.5097, 0.5061], ["O", 0.5074, 0.3358, 0.5859], ["Sm", 0.5695, 0.7143, 0.7618], ["Sm", 0.4242, 0.1606, 0.9172], ["O", 0.9794, 0.2834, 0.6508], ["Sm", 0.9088, 0.3826, 0.4904], ["O", 0.5623, 0.0488, 0.991], ["O", 0.2793, 0.0247, 0.5647], ["Sm", 0.9689, 0.5802, 0.9576], ["O", 0.3362, 0.7434, 0.1205], ["O", 0.9552, 0.5278, 0.6525], ["O", 0.816, 0.855, 0.0689], ["O", 0.0977, 0.2308, 0.1647], ["Sm", 0.0183, 0.6105, 0.2517], ["Sm", 0.4284, 0.0066, 0.3558], ["O", 0.4691, 0.5955, 0.6428], ["O", 0.3863, 0.8156, 0.3614], ["O", 0.5738, 0.5805, 0.8943], ["O", 0.7317, 0.3957, 0.568], ["O", 0.8015, 0.9432, 0.7537], ["Sm", 0.6989, 0.6751, 0.0177], ["O", 0.0238, 0.9764, 0.6366], ["O", 0.4956, 0.3292, 0.8345], ["Sm", 0.4637, 0.8734, 0.0249], ["Sm", 0.6934, 0.8867, 0.2399], ["O", 0.0103, 0.0132, 0.1646], ["O", 0.4608, 0.0767, 0.7409], ["O", 0.8591, 0.5539, 0.3729], ["O", 0.3858, 0.7699, 0.8616], ["O", 0.9883, 0.1252, 0.9021], ["O", 0.7097, 0.6283, 0.6281], ["O", 0.5242, 0.091, 0.5039], ["O", 0.7586, 0.1725, 0.8461], ["O", 0.3556, 0.4486, 0.1518], ["Sm", 0.4895, 0.4422, 0.9993], ["O", 0.2523, 0.233, 0.961], ["Sm", 0.3388, 0.9192, 0.7467], ["Ga", 0.5862, 0.1177, 0.1403], ["O", 0.2758, 0.025, 0.2316], ["Sm", 0.9212, 0.9534, 0.4513], ["O", 0.0761, 0.7164, 0.8679], ["Sm", 0.3637, 0.7127, 0.5256], ["O", 0.9338, 0.7732, 0.5656], ["O", 0.3042, 0.246, 0.3956], ["O", 0.9662, 0.1296, 0.3929], ["Sm", 0.3799, 0.1849, 0.5947], ["O", 0.5905, 0.3993, 0.3447], ["O", 0.8118, 0.2992, 0.3442], ["Sm", 0.6533, 0.2379, 0.4469], ["O", 0.2589, 0.3266, 0.6476], ["O", 0.1553, 0.6886, 0.3705], ["O", 0.6008, 0.531, 0.131], ["O", 0.0433, 0.4085, 0.9098], ["Sm", 0.2162, 0.8348, 0.2543], ["O", 0.7208, 0.91, 0.4533], ["O", 0.2231, 0.5459, 0.6204], ["Ga", 0.1546, 0.933, 0.555], ["O", 0.6122, 0.6642, 0.3775], ["O", 0.7411, 0.1489, 0.6054], ["Sm", 0.4682, 0.6378, 0.2424], ["O", 0.6227, 0.8353, 0.9083], ["O", 0.5867, 0.7648, 0.1423], ["O", 0.5544, 0.1649, 0.292], ["Sm", 0.9091, 0.1146, 0.7141], ["O", 0.1135, 0.9375, 0.402], ["O", 0.4815, 0.8437, 0.6334], ["Sm", 0.443, 0.3173, 0.2623], ["O", 0.3934, 0.5461, 0.4125]]}, "run_times": ["r²SCAN and HSE06 on the channel's crystal in our DFT code (4 atoms): 11 s on 16 vCPUs (Intel Xeon).", "melt, quench and vibrations of the glass with PET-MAD, 6 runs (100 atoms): 1,388 to 3,920 s each on 4 vCPUs (AMD EPYC).", "r²SCAN relaxation of the glass in our DFT code, 6 runs (100 atoms): 283 to 720 s each on 16 vCPUs (Intel Xeon).", "levels of the glass in our DFT code, once with HSE06 and twice with dielectric-dependent PBE0, 6 runs (100 atoms): 407 to 651 s each on 16 vCPUs (Intel Xeon).", "melt and quench of the insulator on the channel with PET-MAD, 10 runs (277 atoms): 1,050 to 1,613 s each on 16 vCPUs (AMD EPYC).", "r²SCAN relaxation of the stack in our DFT code, 10 runs (367 atoms): 584 to 917 s each on 16 vCPUs (Intel Xeon)."]}